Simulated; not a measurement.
{"formula": "MgHg3S4", "space_group": "P-43m", "property": "effective masses", "method": {"name": "r²SCAN+rVV10 without spin–orbit coupling or phonons, as the bare bands' conductivity masses, averaged over each edge's carriers at 300 K", "program": "The DFT code and BoltzTraP2 26.3.1"}, "notes": ["The distance to the next band is the least at one k-point, among the states within 0.1 eV of the edge.", "The remaining notes are on the crystal's structure and ground state.", "Without spin–orbit coupling, a narrow gap in r²SCAN+rVV10 of a compound of Sb, Te, Hg or Tl can be too wide as well as too narrow."], "caution": "Some of these results are doubtful; see the notes after them.", "values": {"electron_mass_mₑ": 0.12, "electron_density_of_states_mass_mₑ": 0.11, "effective_density_of_conduction_states_at_300_K_per_cm3": 8.8e+17, "conduction_bottom_at": "Γ", "distance_to_the_next_conduction_band_eV": 2.47, "hole_mass_mₑ": 0.93, "hole_density_of_states_mass_mₑ": 2.8, "effective_density_of_valence_states_at_300_K_per_cm3": 1.2e+20, "valence_top_at": "Γ", "distance_to_the_next_valence_band_eV": 0.0}, "structure": {"cell": {"a": 5.83}, "sites": [["Mg", "1a", 0, 0, 0], ["Hg", "3c", 0, 0.5, 0.5], ["S", "4e", 0.2421, 0.2421, 0.2421]], "relaxed_in": "r²SCAN+rVV10", "starting_structure": "a calculated one from the Alexandria database"}, "ground_state": {"method": "r²SCAN+rVV10", "program": "dft", "energy_above_hull_meV_per_atom": 54, "magnetic_order": "none"}, "notes_on_the_results": {"notes": ["Three bands meet at the valence top.", "The gap of these bands, 0.76 eV, is well under HSE06's with spin–orbit coupling, 1.36, so a light band's mass is probably too light."], "on_the_method": {"known_error": "These bands' gap is far from HSE06's, which our tests don't cover, and a light band's mass can then be off by a factor of two or more."}}, "run_times": {"this_property": ["r²SCAN+rVV10 single point with band energies, 2 runs (8 atoms, 108 k-points): 10 s (bands at 19 k-points) and 45 s (bands at 85 k-points) on 4 vCPUs.", "r²SCAN+rVV10 single point with band energies, 4 runs (8 atoms, 108 k-points): from 13 s (bands at 181 k-points) to 22 s (bands at 320 k-points) on 16 vCPUs (Intel Xeon), summing to 72 s.", "BoltzTraP2, band interpolation and Boltzmann transport (8 atoms, 4 bands, 461 irreducible k-points): 11 s on 4 vCPUs (Intel Xeon).", "Together these used 24 vCPU-minutes."]}}